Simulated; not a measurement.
{"material": "amorphous Sn₇₁Ga₁₅In₁₄ oxide", "nominal_atomic_percent": {"Ga": 5.25, "In": 4.9, "O": 64.97, "Sn": 24.87}, "how_its_cells_were_made": "The learned potential PET-MAD-S 1.6 cooled 6 melts of about 100 atoms (starting temperature 3100 to 3900 K) at 69 to 240 K/ps, with its pressure corrected to DFT's, to 45% of their starting temperature, and then to 300 K in a few ps. VASP, in r²SCAN+rVV10 without spin, then relaxed each glass's atoms and volume at 0 K. Springs kept the hot anions from pairing. So fast a quench leaves more disorder than a real glass has, and the composition may really crystallise or unmix.", "cell": "Number 3 of 6. One cell's values scatter about the glass's.", "atoms_in_the_cell": {"Ga": 5, "In": 5, "O": 65, "Sn": 25}, "structure": {"method": "A learned potential's quench, last relaxed in r²SCAN+rVV10 by our DFT code.", "cubic_cell_side_angstrom": 10.821, "positions_angstrom": {"Ga": [[4.76, 6.44, 9.84], [5.48, 8.64, 7.87], [8.44, 9.16, 4.53], [3.59, 9.62, 3.21], [2.97, 4.01, 3.2]], "In": [[3.96, 2.88, 6.07], [0.95, 9.64, 9.28], [1.49, 4.9, 9.11], [9.4, 1.24, 10.23], [6.27, 0.46, 5.13]], "O": [[0.2, 2.1, 0.33], [2.24, 8.67, 2.05], [2.73, 2.45, 4.28], [5.92, 0.83, 2.73], [1.92, 3.29, 1.81], [8.9, 6.9, 0.07], [8.06, 2.37, 9.04], [1.51, 9.34, 7.27], [7.69, 9.32, 2.74], [1.91, 0.5, 2.1], [9.06, 2.52, 6.08], [0.34, 4.45, 5.34], [4.43, 10.54, 4.7], [8.31, 0.39, 4.55], [10.26, 8.32, 8.69], [4.57, 9.82, 1.54], [5.99, 5.88, 4.27], [3.5, 4.89, 4.97], [4.51, 7.91, 3.47], [7.45, 0.55, 6.9], [0.51, 1.22, 5.83], [10.51, 2.57, 3.14], [9.3, 6.64, 6.46], [2.43, 3.79, 7.19], [6.92, 6.1, 1.67], [7.18, 8.74, 0.37], [6.42, 5.89, 9.41], [4.43, 7.02, 0.73], [0.79, 5.24, 0.17], [10.4, 10.8, 3.24], [10.49, 8.0, 1.84], [0.86, 7.13, 5.12], [5.28, 2.47, 8.13], [4.81, 4.05, 2.66], [8.65, 4.73, 3.95], [4.0, 8.4, 6.41], [2.85, 5.82, 2.5], [3.64, 5.02, 9.52], [5.79, 2.59, 5.23], [5.76, 6.84, 7.0], [4.39, 8.17, 9.3], [0.1, 5.55, 2.65], [2.96, 1.13, 6.95], [1.37, 6.4, 7.64], [4.06, 2.28, 0.65], [2.48, 10.57, 10.37], [8.23, 10.59, 9.32], [8.96, 3.81, 0.76], [8.89, 7.45, 3.87], [8.78, 5.2, 8.88], [7.39, 8.23, 8.3], [7.37, 2.9, 3.0], [1.81, 7.81, 10.51], [6.02, 0.86, 10.63], [6.12, 3.76, 0.11], [5.2, 10.42, 7.83], [2.05, 10.13, 4.38], [2.4, 2.56, 9.46], [7.38, 4.57, 6.67], [10.39, 10.06, 0.04], [10.69, 0.71, 8.31], [9.7, 9.45, 5.94], [6.78, 9.03, 5.37], [0.03, 3.5, 8.32], [8.31, 0.83, 1.23]], "Sn": [[2.16, 1.67, 0.48], [5.82, 2.55, 1.71], [7.0, 4.11, 4.69], [10.8, 3.85, 1.5], [1.18, 1.22, 3.93], [4.94, 6.13, 2.45], [8.86, 1.5, 2.99], [6.57, 0.87, 8.67], [1.31, 6.74, 1.46], [7.6, 6.34, 7.64], [6.58, 10.4, 1.3], [4.45, 3.2, 9.72], [1.28, 2.07, 7.61], [1.89, 5.44, 5.96], [3.48, 8.84, 0.2], [3.03, 10.12, 6.17], [10.05, 5.89, 4.53], [0.5, 9.8, 1.81], [0.05, 7.94, 6.81], [8.92, 3.58, 7.7], [7.75, 5.13, 10.75], [5.42, 7.6, 5.19], [8.34, 7.59, 1.91], [9.44, 0.59, 6.47], [8.63, 8.71, 9.79]]}}, "density": {"method": "The volume that VASP's r²SCAN+rVV10 gave after the learned potential's quench.", "known_error": "It was 4% from the measured density (root mean square) in 45 oxide glasses and dense films.", "g_per_cm3": 6.46}, "thermal_conductivity": {"method": "Calculated by the harmonic theory of Allen and Feldman, in r²SCAN+rVV10 without spin, by our plane-wave PAW DFT code. That relaxed the cell's atoms again at its volume, to 0.003 eV/Å, and found its force constants by perturbation theory, at 500 eV and Γ. They were interpolated to 4×4×4 wavevectors, with the long-ranged forces of the Born charges. A mode's diffusivity sums its couplings to the others by the heat flux, and we gave that sum's delta function a Gaussian's standard deviation of 1.1 meV, which is four spacings of the lower half of the modes. The modes have Bose–Einstein statistics, and the structure is frozen at every temperature. Anharmonicity, the long free paths of sound waves, any electrons' heat and a film's interfaces are left out.", "known_error": "It usually reads low, and it failed its check on films. For about 55 bulk oxide glasses at room temperature, it gave a median 0.8 of the measured value, and 0.65 to 1.1 for eight in ten. About a quarter of those were measured as diffusivities, which we multiplied by our own heat capacities. For 19 oxide and nitride films the median was 0.8 too, but that range was 0.5 to 1.6, and it predicted the changes between one laboratory's films no better than assuming none. In–Zn and In–Ga–Zn oxides read 0.45 to 0.75, and no oxide of Hf or Zr could be checked. Other temperatures are nearly unchecked, and the cold values can be much lower still, as Si₃N₄'s was at 100 K.", "cautions": ["Some of these results are doubtful; see the notes after them."], "at_300_k_w_per_m_k": 0.819, "along_x_y_and_z_at_300_k_w_per_m_k": [0.808, 0.83, 0.82], "by_temperature_w_per_m_k": {"100 K": 0.447, "150 K": 0.592, "200 K": 0.695, "250 K": 0.768, "300 K": 0.819, "400 K": 0.884, "500 K": 0.92, "600 K": 0.941}, "notes_on_the_results": {"cautions": ["In this cell, some interpolated modes away from Γ are imaginary, and are left out."]}}, "dielectric_response": {"method": "Perturbation theory in r²SCAN+rVV10 by our DFT code, on a shifted 2×2×2 mesh, with the ions' part from the harmonic modes at Γ. One soft mode can dominate that part in a cell.", "known_error": "These weren't themselves checked against measurements. In 356 oxide cells both constants were a median 2% above those of a method in VASP, whose static constant erred by about 25% against measured oxides. That one was 1.6 to 1.8 times too high for five of nine films with much La or Zr, and only 0.4 to 0.6 of the four highest measured constants, those of Nb₂O₅, SrTa₂O₆, LaLuO₃ and a bismuth borate.", "electronic_dielectric_constant": 4.23, "static_dielectric_constant": 20.4, "mean_born_charges_e": {"Ga": 3.13, "In": 3.41, "O": -2.06, "Sn": 4.06}}, "notes_on_the_results": {"remarks": ["1 of the 6 melts showed Bragg peaks at first, and ended amorphous only when cooled again, faster."]}, "run_times": ["r²SCAN+rVV10 relaxation, perturbation theory with a field and Allen–Feldman sums in our DFT code (100 atoms): 636 s on 16 vCPUs (AMD EPYC)."]}